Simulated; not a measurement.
{"series": "The ions of Hf(MeCp)ₙMe, in the gas", "what_changes": "the number of MeCp ligands, n", "about": "These values are gathered from the members' own records, and the series may have further members that aren't given here. A pair of members is compared in the methods that have both. The methods disagree on it if two put it in opposite orders, each by more than any stated margin, and it's otherwise too close to tell if one is within that margin. Signs are counted likewise. A percentage is null where the mean size is within the margin. Agreement between methods doesn't show that they're right.", "quantities": [{"quantity": "the vertical ionisation energy, in eV", "methods_and_checks": ["Single points in PySCF, in a triple-zeta basis with diffuse functions (quadruple zeta for CCSD(T)), on ωB97X-D3(BJ) structures, with a shared spin–orbit shift and, unless the value is vertical, zero-point energy. A member may never have been made. The check that follows covers only the members that are marked as within it. On 24 measured vertical ionisation energies of transition metals' compounds (d⁰ and d¹⁰ halides and oxides, metallocenes and two carbonyls), ωB97M-V is off by a mean of 0.22 eV (2.3%), which passes the limit of 5% that was set beforehand, as do its trends."], "members": [{"member": "HfMe", "note": "In ωB97M-V, HfMe⁺ at the neutral's structure is a mixture of spins (⟨S²⟩ is 0.38, against 0.00 for a pure singlet), and no energy is corrected for that.", "ωB97M-V": 6.43, "PBE0-D3(BJ)": 6.39, "r²SCAN-D4": 6.35, "B2GP-PLYP-D3(BJ)": 6.41, "CCSD(T)": 6.51}, {"member": "Hf(MeCp)Me", "note": "In ωB97M-V, Hf(MeCp)Me is a mixture of spins (⟨S²⟩ is 0.40, against 0.00 for a pure singlet), and no energy is corrected for that.", "ωB97M-V": 6.33, "PBE0-D3(BJ)": 6.25, "r²SCAN-D4": 6.38, "B2GP-PLYP-D3(BJ)": 6.19, "CCSD(T)": 6.3}, {"member": "Hf(MeCp)2Me", "ωB97M-V": 5.44, "PBE0-D3(BJ)": 5.47, "r²SCAN-D4": 5.58, "B2GP-PLYP-D3(BJ)": 5.43}], "agreement": {"margin": 0.05, "all methods": {"on_each_member's_sign": {"agree": 3, "disagree": 0}, "on_each_pair's_order": {"agree": 2, "disagree": 0, "too_close_to_tell": 1}}, "PBE0-D3(BJ) against ωB97M-V": {"on_each_member's_sign": {"agree": 3, "disagree": 0}, "on_each_pair's_order": {"agree": 3, "disagree": 0}, "mean_difference": -0.03, "mean_absolute_difference_as_percent_of_the_mean_size": 0.8, "mean_absolute_difference_in_changes_between_members_as_percent_of_their_mean_size": 11.1}, "r²SCAN-D4 against ωB97M-V": {"on_each_member's_sign": {"agree": 3, "disagree": 0}, "on_each_pair's_order": {"agree": 2, "disagree": 0, "too_close_to_tell": 1}, "mean_difference": 0.0367, "mean_absolute_difference_as_percent_of_the_mean_size": 1.5, "mean_absolute_difference_in_changes_between_members_as_percent_of_their_mean_size": 22.2}, "B2GP-PLYP-D3(BJ) against ωB97M-V": {"on_each_member's_sign": {"agree": 3, "disagree": 0}, "on_each_pair's_order": {"agree": 3, "disagree": 0}, "mean_difference": -0.0567, "mean_absolute_difference_as_percent_of_the_mean_size": 0.9, "mean_absolute_difference_in_changes_between_members_as_percent_of_their_mean_size": 13.1}, "CCSD(T) against ωB97M-V": {"on_each_member's_sign": {"agree": 2, "disagree": 0}, "on_each_pair's_order": {"agree": 1, "disagree": 0}, "mean_difference": 0.025, "mean_absolute_difference_as_percent_of_the_mean_size": 0.9, "mean_absolute_difference_in_changes_between_members_as_percent_of_their_mean_size": 110.0}}}, {"quantity": "the adiabatic ionisation energy, in eV", "methods_and_checks": ["Single points in PySCF, in a triple-zeta basis with diffuse functions (quadruple zeta for CCSD(T)), on ωB97X-D3(BJ) structures, with a shared spin–orbit shift and, unless the value is vertical, zero-point energy. A member may never have been made. Each ion has the lowest form that any start reached. Other isomers weren't searched for, and may lie lower. The check that follows covers only the members that are marked as within it. On 23 measured adiabatic ionisation energies of transition metals' compounds (small oxides, carbonyls, Cp compounds and three monofluorides), ωB97M-V is off by a mean of 0.22 eV (2.9%), which passes the limit of 5% that was set beforehand, as do its trends."], "members": [{"member": "HfMe", "note": "In ωB97M-V, HfMe⁺ is a mixture of spins (⟨S²⟩ is 0.33, against 0.00 for a pure singlet), and no energy is corrected for that.", "ωB97M-V": 6.37, "PBE0-D3(BJ)": 6.34, "r²SCAN-D4": 6.3, "B2GP-PLYP-D3(BJ)": 6.37, "CCSD(T)": 6.47}, {"member": "Hf(MeCp)Me", "note": "In ωB97M-V, Hf(MeCp)Me is a mixture of spins (⟨S²⟩ is 0.40, against 0.00 for a pure singlet), and no energy is corrected for that.", "ωB97M-V": 5.96, "PBE0-D3(BJ)": 5.78, "r²SCAN-D4": 5.78, "B2GP-PLYP-D3(BJ)": 5.84, "CCSD(T)": 5.97}, {"member": "Hf(MeCp)2Me", "ωB97M-V": 5.41, "PBE0-D3(BJ)": 5.43, "r²SCAN-D4": 5.53, "B2GP-PLYP-D3(BJ)": 5.41}], "agreement": {"margin": 0.05, "all methods": {"on_each_member's_sign": {"agree": 3, "disagree": 0}, "on_each_pair's_order": {"agree": 3, "disagree": 0}}, "PBE0-D3(BJ) against ωB97M-V": {"on_each_member's_sign": {"agree": 3, "disagree": 0}, "on_each_pair's_order": {"agree": 3, "disagree": 0}, "mean_difference": -0.0633, "mean_absolute_difference_as_percent_of_the_mean_size": 1.3, "mean_absolute_difference_in_changes_between_members_as_percent_of_their_mean_size": 20.8}, "r²SCAN-D4 against ωB97M-V": {"on_each_member's_sign": {"agree": 3, "disagree": 0}, "on_each_pair's_order": {"agree": 3, "disagree": 0}, "mean_difference": -0.0433, "mean_absolute_difference_as_percent_of_the_mean_size": 2.1, "mean_absolute_difference_in_changes_between_members_as_percent_of_their_mean_size": 31.2}, "B2GP-PLYP-D3(BJ) against ωB97M-V": {"on_each_member's_sign": {"agree": 3, "disagree": 0}, "on_each_pair's_order": {"agree": 3, "disagree": 0}, "mean_difference": -0.04, "mean_absolute_difference_as_percent_of_the_mean_size": 0.7, "mean_absolute_difference_in_changes_between_members_as_percent_of_their_mean_size": 12.5}, "CCSD(T) against ωB97M-V": {"on_each_member's_sign": {"agree": 2, "disagree": 0}, "on_each_pair's_order": {"agree": 1, "disagree": 0}, "mean_difference": 0.055, "mean_absolute_difference_as_percent_of_the_mean_size": 0.9, "mean_absolute_difference_in_changes_between_members_as_percent_of_their_mean_size": 22.0}}}, {"quantity": "the adiabatic electron affinity, in eV", "methods_and_checks": ["Single points in PySCF, in a triple-zeta basis with diffuse functions (quadruple zeta for CCSD(T)), on ωB97X-D3(BJ) structures, with a shared spin–orbit shift and, unless the value is vertical, zero-point energy. A member may never have been made. Each ion has the lowest form that any start reached. Other isomers weren't searched for, and may lie lower. The check that follows covers only the members that are marked as within it. On 36 measured adiabatic electron affinities of transition metals' compounds (mostly oxides and carbonyls, with only two halides), ωB97M-V is off by a mean of 0.20 eV (9.8%), which passes the limit of 12% that was set beforehand, as do its trends."], "members": [{"member": "HfMe", "note": "In ωB97M-V the anion lies above the neutral and a free electron, so it's at best metastable. HfMe⁻ holds its electron so weakly that more diffuse functions might bind it markedly more.", "ωB97M-V": -0.02, "PBE0-D3(BJ)": 0.21, "r²SCAN-D4": 0.29, "B2GP-PLYP-D3(BJ)": 0.03, "CCSD(T)": 0.12}, {"member": "Hf(MeCp)Me", "note": "In ωB97M-V, Hf(MeCp)Me is a mixture of spins (⟨S²⟩ is 0.40, against 0.00 for a pure singlet), and no energy is corrected for that. In the reference determinant of B2GP-PLYP-D3(BJ), Hf(MeCp)Me⁻ is a mixture of spins (⟨S²⟩ is 0.97, against 0.75 for a pure doublet), which makes B2GP-PLYP-D3(BJ) less sure.", "ωB97M-V": 0.35, "PBE0-D3(BJ)": 0.4, "r²SCAN-D4": 0.46, "B2GP-PLYP-D3(BJ)": 0.42, "CCSD(T)": 0.57}, {"member": "Hf(MeCp)2Me", "ωB97M-V": 0.13, "PBE0-D3(BJ)": 0.15, "r²SCAN-D4": 0.2, "B2GP-PLYP-D3(BJ)": 0.26}], "agreement": {"margin": 0.05, "all methods": {"on_each_member's_sign": {"agree": 2, "disagree": 0, "too_close_to_tell": 1}, "on_each_pair's_order": {"agree": 2, "disagree": 1}}, "PBE0-D3(BJ) against ωB97M-V": {"on_each_member's_sign": {"agree": 2, "disagree": 0, "too_close_to_tell": 1}, "on_each_pair's_order": {"agree": 2, "disagree": 1}, "mean_difference": 0.1, "mean_absolute_difference_as_percent_of_the_mean_size": 60.0, "mean_absolute_difference_in_changes_between_members_as_percent_of_their_mean_size": 56.8}, "r²SCAN-D4 against ωB97M-V": {"on_each_member's_sign": {"agree": 2, "disagree": 0, "too_close_to_tell": 1}, "on_each_pair's_order": {"agree": 2, "disagree": 1}, "mean_difference": 0.163, "mean_absolute_difference_as_percent_of_the_mean_size": 98.0, "mean_absolute_difference_in_changes_between_members_as_percent_of_their_mean_size": 64.9}, "B2GP-PLYP-D3(BJ) against ωB97M-V": {"on_each_member's_sign": {"agree": 2, "disagree": 0, "too_close_to_tell": 1}, "on_each_pair's_order": {"agree": 3, "disagree": 0}, "mean_difference": 0.0833, "mean_absolute_difference_as_percent_of_the_mean_size": 50.0, "mean_absolute_difference_in_changes_between_members_as_percent_of_their_mean_size": 21.6}, "CCSD(T) against ωB97M-V": {"on_each_member's_sign": {"agree": 1, "disagree": 0, "too_close_to_tell": 1}, "on_each_pair's_order": {"agree": 1, "disagree": 0}, "mean_difference": 0.18, "mean_absolute_difference_as_percent_of_the_mean_size": 97.3, "mean_absolute_difference_in_changes_between_members_as_percent_of_their_mean_size": 21.6}}}, {"quantity": "the peak of the total cross section for ionisation by electrons, in Å²", "methods_and_checks": ["The binary-encounter-Bethe (BEB) model, on PySCF's Hartree–Fock orbitals with its threshold moved to DFT's ionisation energy, or on G₀W₀'s levels from ωB97X-D3(BJ). Both have core potentials beyond Ne. On 1 measured peak cross section of a transition metal's compound, BEB on Hartree–Fock's levels is off by 0.30 Å² (2.0%), but that is too few to judge."], "members": [{"member": "HfMe", "BEB on Hartree–Fock's levels": 10.1, "BEB on G₀W₀'s levels": 10.8}, {"member": "Hf(MeCp)Me", "note": "In ωB97M-V, Hf(MeCp)Me is a mixture of spins (⟨S²⟩ is 0.40, against 0.00 for a pure singlet), and no energy is corrected for that.", "BEB on Hartree–Fock's levels": 22.3, "BEB on G₀W₀'s levels": 25.0}, {"member": "Hf(MeCp)2Me", "BEB on Hartree–Fock's levels": 35.0, "BEB on G₀W₀'s levels": 40.0}], "agreement": {"BEB on G₀W₀'s levels against BEB on Hartree–Fock's levels": {"on_each_member's_sign": {"agree": 3, "disagree": 0}, "on_each_pair's_order": {"agree": 3, "disagree": 0}, "mean_difference": 2.8, "mean_absolute_difference_as_percent_of_the_mean_size": 12.5, "mean_absolute_difference_in_changes_between_members_as_percent_of_their_mean_size": 17.3}}}, {"quantity": "the mean static electronic polarisability, in Å³", "methods_and_checks": ["ωB97M-V without its VV10 term, in PySCF, with all electrons in x2c-TZVPPall and diffuse functions. The polarisability is the electronic part alone, from the dipole in small static fields. The check that follows covers only the members that are marked as within it. On 16 measured polarisabilities (of hydrides, halides, three metallocenes and OsO4), ωB97M-V is off by a mean of 0.31 Å³ (3.6%), which passes the limit of 6% that was set beforehand, as do its trends."], "members": [{"member": "HfMe", "ωB97M-V": 15.6}, {"member": "Hf(MeCp)Me", "note": "In ωB97M-V, Hf(MeCp)Me is a mixture of spins (⟨S²⟩ is 0.40, against 0.00 for a pure singlet), and no energy is corrected for that.", "ωB97M-V": 20.6}, {"member": "Hf(MeCp)2Me", "ωB97M-V": 26.9}]}]}